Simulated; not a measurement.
{"formula": "Nb2PtSe2S4", "space_group": "C2/m", "property": "phonon spectrum", "method": {"name": "harmonic phonons by finite displacements in r²SCAN+rVV10", "program": "The DFT code for the forces and phonopy 4.13 for the interpolation, with our own scripts for the force constants and sums", "known_error": "In our tests on crystals that r²SCAN makes metals without moments, the entropy at 298 K was typically 2% from the measured one and at worst 13% too low (13 crystals), the highest optical frequency at Γ, without any longitudinal shift, typically 4% and at worst 14% (14), and the zone's boundary wasn't tested."}, "notes": ["The force constants are from frozen waves at 6 distinct wavevectors, on a superlattice that is at least 6 Å across. The softest waves were calculated again with more k-points.", "The electrons are smeared by 0.15 eV, which weakens any anomaly that comes from the Fermi surface.", "The sums over the modes are given whether or not the crystal survives to each temperature, and leave out anharmonicity, thermal expansion and the electrons' part.", "The k-points can move a metal's low modes far: in our tests a denser mesh raised one by half in one metal, and made a large imaginary one real in another.", "An instability that the Fermi surface causes between the calculated wavevectors could be missed, as could a weak one to a uniform strain.", "The Debye temperature is that of a Debye spectrum with the same mean frequency, and can lie far from the usual one, which rests on the sound waves.", "The dispersion's lines are in the reciprocal axes of the conventional cell, and run from Γ up to the wave that doubles the primitive cell. A point with * is interpolated, which is least sure for the lowest branches, and can make a real mode imaginary. On a superlattice under 10 Å across, a low mode with * can be off by half or more, as one was in our test of HfVGe.", "Wavevectors q are in the reciprocal axes of the conventional cell.", "The values leave out spin–orbit coupling."], "caution": "Some of these results are doubtful; see the notes after them.", "values": {"has_imaginary_modes": false, "highest_frequency_cm-1": 392, "optical_frequencies_at_gamma_cm-1": [66, 80, 87, 99, 146, 148, 148, 157, 165, 182, 187, 199, 241, 257, 268, 287, 303, 312, 316, 336, 376, 377, 386, 392], "frequencies_at_zone_boundary_cm-1": {"q = (1, 0, 1/2)": [24, 29, 47, 67, 76, 90, 95, 132, 147, 151, 157, 173, 180, 187, 199, 239, 258, 267, 290, 301, 310, 318, 339, 370, 382, 385, 388], "q = (1, 0, 0)": [28, 44, 51, 53, 89, 93, 97, 125, 142, 148, 158, 159, 186, 187, 201, 244, 257, 273, 284, 304, 308, 318, 340, 370, 383, 384, 389], "q = (0, 0, 1/2)": [33, 33, 44, 47, 88, 90, 96, 128, 146, 151, 158, 158, 185, 187, 200, 245, 259, 274, 281, 305, 309, 318, 337, 375, 378, 387, 392], "q = (1/2, 1/2, 1/2)": [68, 71, 89, 115, 116, 149, 150, 166, 172, 195, 196, 226, 232, 237, 240, 286, 287, 298, 306, 317, 324, 326, 327, 334, 334, 376, 386], "q = (1/2, 1/2, 0)": [69, 71, 89, 114, 118, 148, 150, 166, 172, 194, 196, 231, 233, 236, 237, 286, 287, 298, 305, 318, 322, 325, 328, 330, 338, 377, 386]}, "dispersion_cm-1": {"(ζ, 0, 0)": {"ζ = 0": [0, 0, 0, 66, 80, 87, 99, 146, 147, 148, 157, 165, 182, 187, 199, 241, 257, 268, 287, 303, 312, 316, 336, 376, 377, 386, 392], "ζ = 1/2*": [17, 30, 51, 59, 67, 87, 112, 131, 145, 147, 158, 164, 185, 186, 200, 242, 257, 271, 285, 304, 309, 317, 338, 372, 380, 386, 390], "ζ = 1": [28, 44, 51, 53, 89, 93, 97, 125, 142, 148, 158, 159, 186, 187, 201, 244, 257, 273, 284, 304, 308, 318, 340, 370, 383, 384, 389]}, "(0, ζ, 0)": {"ζ = 0": [0, 0, 0, 66, 80, 87, 99, 146, 147, 148, 157, 165, 182, 187, 199, 241, 257, 268, 287, 303, 312, 316, 336, 376, 377, 386, 392], "ζ = 1/2*": [69, 71, 89, 115, 118, 147, 151, 165, 173, 195, 196, 228, 235, 235, 238, 286, 286, 297, 306, 317, 323, 324, 325, 334, 336, 376, 386], "ζ = 1": [28, 44, 51, 53, 89, 93, 97, 125, 142, 148, 158, 159, 186, 187, 201, 244, 257, 273, 284, 304, 308, 318, 340, 370, 383, 384, 389]}, "(0, 0, ζ)": {"ζ = 0": [0, 0, 0, 66, 80, 87, 99, 146, 147, 148, 157, 165, 182, 187, 199, 241, 257, 268, 287, 303, 312, 316, 336, 376, 377, 386, 392], "ζ = 1/4*": [16, 20, 49, 58, 66, 85, 114, 131, 147, 151, 158, 162, 184, 187, 200, 243, 258, 271, 285, 304, 311, 317, 337, 375, 377, 386, 392], "ζ = 1/2": [33, 33, 44, 47, 88, 90, 96, 128, 146, 151, 158, 158, 185, 187, 200, 245, 259, 274, 281, 305, 309, 318, 337, 375, 378, 387, 392]}}, "density_of_states": {"bin_width_cm-1": 20, "percent_of_modes": [0, 1, 4, 6, 4, 4, 5, 8, 6, 7, 3, 7, 5, 2, 7, 11, 7, 2, 5, 5]}, "mean_frequency_cm-1": 222, "mean_frequency_by_element_cm-1": {"Pt": 112, "Nb": 205, "Se": 162, "S": 288}, "debye_temperature_of_the_mean_frequency_K": 426, "widest_gap_cm-1": 0, "zero_point_energy_meV_per_atom": 41.3, "vibrational_free_energy_meV_per_atom": {"50 K": 41, "100 K": 38, "200 K": 23, "298 K": -2, "600 K": -119, "1000 K": -332}, "vibrational_entropy_J_per_K_mol_atoms": {"50 K": 2.8, "100 K": 8.6, "200 K": 19.9, "298 K": 28.3, "600 K": 44.7, "1000 K": 57.3}, "isochoric_heat_capacity_J_per_K_mol_atoms": {"50 K": 5.1, "100 K": 12.2, "200 K": 19.8, "298 K": 22.3, "600 K": 24.2, "1000 K": 24.7}, "isochoric_specific_heat_at_298_K_J_per_g_K": 0.301, "mean_on_site_force_constant_N_per_m": {"Pt": 232, "Nb": 276, "Se": 135, "S": 170}, "rms_displacement_along_one_axis_at_298_K_Å": {"Pt": 0.094, "Nb": 0.081, "Se": 0.089, "S": 0.092}, "rms_displacement_along_one_axis_at_0_K_Å": {"Pt": 0.034, "Nb": 0.035, "Se": 0.04, "S": 0.048}, "rms_displacement_by_axis_at_298_K_Å": {"Pt": {"a": 0.098, "b": 0.102, "c": 0.086}, "Nb": {"a": 0.094, "b": 0.073, "c": 0.081}, "Se": {"a": 0.099, "b": 0.081, "c": 0.094}, "S": {"a": 0.096, "b": 0.089, "c": 0.09}}}, "structure": {"cell": {"a": 12.131, "b": 3.303, "c": 10.101, "beta": 115.55}, "sites": [["Pt", "2a", 0, 0, 0], ["Nb", "4i", 0.3243, 0, 0.7177], ["Se", "4i", 0.3447, 0, 0.4578], ["S", "4i", 0.0089, 0, 0.236], ["S", "4i", 0.2127, 0, 0.1229]], "relaxed_in": "r²SCAN+rVV10", "starting_structure": "a calculated one from the Open Quantum Materials Database"}, "ground_state": {"method": "r²SCAN+rVV10", "program": "dft", "energy_above_hull_meV_per_atom": 38, "magnetic_order": "none"}, "notes_on_the_results": {"notes": ["The zone's boundary is listed only where a wave doubles the cell. The softest mode there has 32% of its kinetic energy on Pt, 26% on Nb, 24% on Se and 18% on S, and moves the atoms mostly along b.", "The spectrum has no gap wider than 6 cm⁻¹.", "The displacements are rough, since they rest on long waves that slide layers, chains or molecules past one another."]}, "run_times": {"this_property": ["r²SCAN+rVV10 single point, 102 runs: from 19 s (9 atoms, 336 k-points) to 2.6 min (18 atoms, 432 k-points) on 16 vCPUs (Intel Xeon), summing to 95 min.", "phonopy, phonon spectrum and thermal properties from given force constants (9 atoms): 2 s on 4 vCPUs (AMD EPYC).", "phonopy, phonon density of states from given force constants (9 atoms): 3 s on 4 vCPUs (AMD EPYC).", "phonopy, phonon dispersion from given force constants (9 atoms): 2 s on 4 vCPUs (AMD EPYC).", "Together these used 25 vCPU-hours."]}}